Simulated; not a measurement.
{"formula": "LiBO2", "space_group": "I-42d", "property": "band gap", "method": {"name": "HSE06, without phonons or spin–orbit coupling, but for the values that name the coupling", "program": "dft"}, "notes": ["Coordinates of k are in the reciprocal axes of the conventional cell.", "The remaining notes are on the crystal's structure and ground state.", "The measured crystal that matches it was made under high pressure, and may be only metastable at normal pressure."], "structure": {"cell": {"a": 4.177, "c": 6.535}, "sites": [["Li", "4a", 0, 0, 0], ["B", "4b", 0, 0, 0.5], ["O", "8d", 0.3412, 0.25, 0.125]], "relaxed_in": "r²SCAN", "starting_structure": "a measured one from the Crystallography Open Database"}, "values": {"band_gap_eV": 9.21, "gap_type": "indirect", "valence_top_at": "zone-boundary point k = (0.5, 0, 0.5)", "conduction_bottom_at": "Γ", "least_direct_gap_eV": 9.29, "least_direct_gap_at": "Γ", "band_gap_with_spin_orbit_eV": 9.21}, "measured": ["Measured on LiBO2 (P21/c): optical gap 7.56 eV (vacuum-UV transmission cutoff)."], "ground_state": {"method": "r²SCAN", "program": "dft", "energy_above_hull_meV_per_atom": 0, "band_gap_eV": 8.14, "magnetic_order": "none"}, "notes_on_the_results": {"notes": ["Spin–orbit coupling doesn't change the gap in r²SCAN on this structure, and so is taken not to change HSE06's."], "on_the_method": {"known_error": "In our tests on 19 crystals other than halides to which it gave over 6 eV, HSE06 missed the measured gap, mostly an edge of absorption, by 0.65 eV on average, and was usually too narrow."}}, "run_times": {"this_property": ["HSE06 single point with band energies (8 atoms, 5×5×5 k-mesh, bands at 5 k-points): 8 s on 16 vCPUs (AMD EPYC).", "r²SCAN+SOC single point with band energies (8 atoms, 144 k-points, with a search for the band edges over many further k-points): 6 s on 16 vCPUs (AMD EPYC).", "Together these used 3.7 vCPU-minutes.", "Of these, the runs added for a study of the band edges with spin–orbit coupling (methods run: r²SCAN+SOC) used 96 vCPU-seconds.", "A calculation may also rest on runs that weren't added for it."]}}